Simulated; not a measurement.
{"formula": "Pd9CuSn2", "space_group": "P4/mmm", "property": "electric field gradients and quadrupole couplings", "method": {"name": "r²SCAN", "program": "dft", "known_error": "In our tests on 74 crystals, 83 quadrupole couplings of various elements lay typically 10% from the measured ones, and within 25% four times in five, though small ones can be far off."}, "notes": ["Spin–orbit coupling is left out, which can move the gradients at and beside Sn. In our tests it moved some heavy elements' by next to nothing, and Bi's in Bi₂Se₃ by over half."], "caution": "Some of these results are doubtful; see the notes after them.", "structure": {"cell": {"a": 3.986, "c": 11.649}, "sites": [["Pd", "1a", 0, 0, 0], ["Pd", "2e", 0, 0.5, 0.5], ["Pd", "2g", 0, 0, 0.3297], ["Pd", "4i", 0, 0.5, 0.1582], ["Cu", "1c", 0.5, 0.5, 0], ["Sn", "2h", 0.5, 0.5, 0.3255]], "relaxed_in": "r²SCAN", "starting_structure": "a calculated one from the Alexandria database"}, "values": {"sites": null}, "ground_state": {"method": "r²SCAN", "program": "dft", "energy_above_hull_meV_per_atom": 37, "magnetic_order": "none"}, "notes_on_the_results": {"notes": ["The gradients are for atoms at rest. Vzz is the tensor's principal value of largest size, in 10²¹ V/m², and η its asymmetry. C_Q is the size of eQVzz/h, for ⁶³Cu, which has spin 3/2 and Q = −220 mb (Stone, IAEA, INDC(NDS)-0833, 2021). A site's number counts its element's sites in the structure's order. None is given as a value, since a gradient at Cu didn't settle.", "The gradient at Cu didn't settle, since its Vzz of about −0.22 changes by 0.13 on a coarser mesh of k-points.", "Vzz at other sites: Pd1 +1.53, Pd2 −7.85, Pd3 −6.43, Pd4 −3.45, Sn −1.62.", "At another element's site that isn't called unsure, a coarser mesh of k-points may change the gradient by up to a quarter, or by 0.04 × 10²¹ V/m² where it is small."]}, "run_times": {"this_property": ["r²SCAN single point with electric field gradients (12 atoms, 1,014 k-points): 35 s on 16 vCPUs (Intel Xeon).", "r²SCAN single point with electric field gradients (12 atoms, 486 k-points): 31 s on 4 vCPUs (Intel Xeon).", "Together these used 11 vCPU-minutes."]}}